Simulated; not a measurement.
{"material": "amorphous SiO₂/largely crystalline HfO₂ with an oxide layer of 75% Gd and 25% Dy", "family": "dipole layers between amorphous silica and largely crystalline hafnia", "design": {"dopant": "Dy", "codopant": "Gd", "share": 75}, "added_cations_1e14_per_cm2": {"Dy": 1.81, "Gd": 5.44}, "method": "Learned potentials made this structure. NEP89 quenched the two films, and PET-MAD relaxed them, and then, with every mass set to 25 u, melted the middle of the stack at 5000 K, held it at 3200 K for 4.5 ps, cooled it to 1400 K in 9 ps and then to 100 K, and relaxed it. r²SCAN in VASP at 420 eV (PAW, Γ point, dipole correction) then relaxed it for up to 12 steps, towards 0.12 eV/Å. Atoms tagged 0 stayed where the potentials put them, and those tagged 2 moved as one body. A threshold shift is the vacuum step of a blank, which is the same stack with a layer of HfO₂, less this stack's. The learned potential is poor for open 4f shells, so it melted Y in place of Dy, and only the DFT relaxation tells the two apart. There Dy is trivalent, with its 4f electrons held in the core, so their levels are left out of the gap. The learned potential is poor for open 4f shells, so it melted Y in place of Gd, and only the DFT relaxation tells the two apart. There Gd is trivalent, with its 4f electrons held in the core, so their levels are left out of the gap. Our DFT code has no PAW file of Eu, Gd or Yb with 4f in the core, so VASP calculated these cells. The undoped ones are our DFT code's.", "check_against_measurements": "This method missed its check: for six elements, differences between mean shifts were 0.32 V off, where 0.25 was allowed and predicting no change gives 0.44. That supports a large change's direction, and not its size. The other quantities are unchecked. Measured with Dy alone, in other stacks: about −0.25 V from a 1 nm cap, of which an unknown share reached the interface (Van Elshocht et al., Journal of Vacuum Science and Technology B 27, 209, 2009). Measured with Gd alone, in other stacks: about −0.35 V from a cap of unknown dose, though +0.11 V without the gate's silicon overlayer (Caraveo-Frescas et al., Applied Physics Letters, 2012).", "limits": "There is no silicon channel, gate metal or fixed charge, and the layer was put at the interface by hand. The potentials have no explicit long-range electrostatics. PET-MAD's energies favour large dipoles more than r²SCAN's do, so it probably exaggerates differences between layers. The slab's free faces can set its gap. The melt's height is fixed by an assumed volume for each oxide, which the added thickness mostly repeats.", "note": "This is one small glass. Its step scatters from glass to glass by 0.6 to 1.2 V, depending on the layer, so only the mean of many is a prediction. A state's shares are of its weight inside VASP's PAW spheres, and another division would give other shares.", "caution": "Some of these results are doubtful; see the notes after them.", "zero_of_the_shifts": "The blank only adds HfO₂ to HfO₂, which should shift nothing, yet its vacuum step lies 0.26 ± 0.05 V from that of the stack with no layer, for an unknown cause. So the zero of these shifts is unsure by about that much, and those from the blank were mostly more negative than the measured ones.", "threshold_shift_of_all_cells_V": {"mean": -0.475, "standard_error": 0.069, "cells": 128, "mean_from_the_stack_with_no_layer": -0.21}, "r2SCAN": {"vacuum_step_hafnia_less_silica_eV": -1.008, "slab_gap_eV": 4.226, "highest_filled_state_shares": {"Si": 0.01, "O": 0.96, "Hf": 0.0, "Gd": 0.03, "Dy": 0.0}, "lowest_empty_state_shares": {"Si": 0.0, "O": 0.16, "Hf": 0.83, "Gd": 0.01, "Dy": 0.01}, "threshold_shift_V": -0.532, "largest_force_left_eV_per_angstrom": 0.195, "dopants": {"Dy": {"effective_coordination_number": 6.07, "oxygen_bond_angstrom": 2.314, "share_of_its_oxygens_on_Si": 0.42, "share_of_its_oxygens_on_Hf": 0.58}, "Gd": {"effective_coordination_number": 5.1, "oxygen_bond_angstrom": 2.25, "share_of_its_oxygens_on_Si": 0.59, "share_of_its_oxygens_on_Hf": 0.37}}, "Si_O_Si_bridges": 41, "oxygens_on_one_Si": 14, "O_O_bonds": 0}, "structure_from_the_learned_potentials": {"cell_angstrom": [10.5, 10.5, 30.0], "elements": "Si O Si O O O O Si Si Si O Si Si O O O O O Si O O O Si Si O O Si O O Si Si O Si O O O O O Si O O Si O O O O O Si Si O O O O Si Si O O O O O O Si Si O O O O Si O Si O O O Hf Hf O Hf Hf O Hf Hf O O O O O O O O O Hf Hf Hf O O O O O O O Hf Hf Hf Hf O O O O Hf O O O Hf O O Hf O O O O O Hf O O O O O Hf O O O O Hf O Hf Hf Hf Hf O O O O O Hf Gd Gd Gd Gd Dy O O O O O O Gd O O O O Gd O Dy O", "tags": "11111001000011011001110101010110000100111000010100101100000111001011101122211121121121111122211112121112121211111212221211212212111211111211122111111111111111111111", "positions_angstrom": [[6.472, 6.922, 9.924], [1.83, 7.585, 10.443], [1.489, 4.332, 10.861], [9.88, 1.103, 14.323], [7.275, 0.577, 9.985], [4.228, 0.771, 6.249], [3.615, 0.023, 8.604], [0.396, 6.928, 10.295], [8.544, 1.323, 6.365], [1.654, 8.799, 6.87], [7.317, 7.693, 6.347], [6.32, 3.353, 6.402], [6.649, 5.88, 12.739], [5.13, 6.397, 13.034], [10.498, 6.438, 8.791], [0.637, 3.547, 15.8], [9.844, 7.949, 11.094], [3.289, 8.769, 6.7], [4.272, 9.977, 7.219], [6.519, 8.464, 10.216], [1.312, 3.287, 12.012], [2.137, 1.691, 19.688], [1.027, 1.058, 6.081], [5.746, 2.857, 9.499], [3.034, 5.487, 8.266], [4.711, 1.776, 9.985], [7.544, 6.204, 6.989], [7.009, 6.043, 11.171], [8.376, 9.32, 8.23], [4.006, 1.626, 13.887], [6.531, 2.881, 12.41], [3.107, 3.1, 7.375], [0.102, 6.146, 7.211], [7.594, 2.522, 5.817], [7.888, 10.376, 5.95], [6.738, 3.086, 10.811], [9.104, 5.886, 6.682], [1.35, 9.315, 8.411], [2.322, 10.474, 11.756], [9.809, 10.454, 10.139], [0.404, 5.515, 11.106], [2.081, 4.222, 7.911], [1.308, 1.248, 7.686], [0.946, 4.78, 6.903], [2.177, 1.953, 5.302], [2.698, 1.023, 12.945], [8.712, 1.345, 8.01], [8.434, 0.614, 13.719], [7.343, 9.203, 6.95], [6.665, 4.953, 6.409], [4.873, 0.504, 14.57], [1.139, 9.95, 5.822], [7.685, 0.087, 15.042], [3.965, 5.376, 9.566], [8.544, 0.18, 9.134], [5.803, 9.532, 7.341], [6.145, 2.661, 7.88], [0.892, 7.412, 6.561], [7.179, 6.339, 8.568], [7.614, 6.788, 13.669], [1.435, 3.741, 9.332], [9.914, 9.542, 11.458], [2.012, 0.276, 8.798], [4.918, 3.121, 5.564], [3.02, 5.088, 10.894], [10.025, 1.533, 5.72], [1.916, 0.687, 10.346], [7.747, 7.346, 15.196], [5.113, 4.339, 9.361], [3.613, 2.255, 6.075], [4.764, 6.753, 9.89], [8.842, 9.902, 12.623], [2.114, 9.642, 22.849], [9.12, 7.971, 23.979], [0.381, 5.534, 22.371], [0.622, 6.497, 16.743], [9.135, 2.627, 21.742], [5.703, 2.564, 18.012], [9.13, 4.545, 22.876], [3.732, 5.575, 18.396], [5.627, 7.825, 20.159], [7.371, 6.726, 24.107], [4.104, 1.181, 17.662], [7.315, 1.042, 21.558], [5.619, 1.578, 23.553], [9.083, 9.892, 18.707], [2.231, 9.64, 18.747], [2.58, 7.527, 13.799], [7.938, 6.006, 16.176], [5.594, 1.777, 19.82], [3.862, 0.243, 23.386], [7.363, 0.242, 23.398], [5.618, 7.979, 23.972], [9.089, 1.69, 19.865], [5.666, 6.717, 18.421], [0.339, 9.17, 20.511], [3.842, 1.028, 21.531], [3.873, 9.165, 24.689], [9.185, 7.131, 18.612], [9.121, 1.575, 23.569], [0.277, 0.592, 19.465], [0.41, 5.721, 18.638], [2.198, 8.335, 17.073], [3.881, 5.537, 22.369], [5.61, 9.694, 18.938], [2.12, 1.579, 23.551], [7.404, 6.329, 20.383], [2.11, 7.072, 22.172], [7.595, 5.786, 18.309], [3.882, 3.601, 21.314], [3.987, 6.222, 20.395], [3.313, 6.468, 16.686], [2.113, 2.61, 21.69], [5.631, 4.551, 22.866], [7.595, 1.765, 12.942], [0.36, 0.241, 23.396], [5.612, 7.071, 22.167], [3.871, 6.724, 24.11], [0.482, 1.134, 17.553], [0.366, 9.161, 24.697], [4.255, 3.872, 17.497], [7.419, 0.331, 19.543], [7.36, 9.164, 24.698], [6.814, 4.048, 18.546], [2.13, 4.549, 22.868], [0.371, 6.72, 24.116], [7.378, 3.608, 21.378], [7.386, 5.535, 22.369], [0.368, 3.677, 21.248], [3.057, 2.452, 14.932], [5.002, 2.461, 12.867], [5.62, 9.644, 22.837], [3.858, 0.29, 19.526], [0.902, 9.197, 15.873], [9.984, 5.151, 15.85], [9.127, 8.034, 20.328], [5.632, 2.647, 21.798], [2.117, 7.974, 23.978], [9.045, 8.275, 15.341], [3.828, 8.974, 16.255], [0.416, 1.15, 21.586], [9.124, 7.068, 22.171], [9.114, 9.638, 22.852], [2.065, 8.128, 20.443], [1.053, 2.505, 13.933], [5.372, 10.283, 10.309], [0.427, 7.886, 14.101], [3.398, 7.304, 11.829], [5.712, 10.145, 16.303], [10.319, 5.868, 14.113], [6.854, 4.311, 13.135], [9.402, 4.663, 17.92], [0.898, 9.734, 12.224], [7.035, 1.093, 17.587], [6.363, 8.069, 15.625], [4.38, 7.212, 15.033], [7.371, 8.97, 20.545], [3.619, 9.528, 11.582], [3.889, 8.924, 20.614], [2.118, 7.085, 18.772], [2.232, 2.592, 17.267], [1.958, 4.452, 18.559], [9.552, 10.328, 16.391], [0.347, 6.454, 20.524]]}, "structure_after_r2SCAN": {"cell_angstrom": [10.5, 10.5, 30.0], "elements": "Si O Si O O O O Si Si Si O Si Si O O O O O Si O O O Si Si O O Si O O Si Si O Si O O O O O Si O O Si O O O O O Si Si O O O O Si Si O O O O O O Si Si O O O O Si O Si O O O Hf Hf O Hf Hf O Hf Hf O O O O O O O O O Hf Hf Hf O O O O O O O Hf Hf Hf Hf O O O O Hf O O O Hf O O Hf O O O O O Hf O O O O O Hf O O O O Hf O Hf Hf Hf Hf O O O O O Hf Gd Gd Gd Gd Dy O O O O O O Gd O O O O Gd O Dy O", "tags": "11111001000011011001110101010110000100111000010100101100000111001011101122211121121121111122211112121112121211111212221211212212111211111211122111111111111111111111", "positions_angstrom": [[6.513, 6.915, 9.931], [1.832, 7.558, 10.457], [1.516, 4.305, 10.852], [10.022, 1.03, 14.325], [7.303, 0.595, 10.01], [4.228, 0.771, 6.249], [3.615, 0.023, 8.604], [0.4, 6.895, 10.299], [8.544, 1.323, 6.365], [1.654, 8.799, 6.87], [7.317, 7.693, 6.347], [6.32, 3.353, 6.402], [6.767, 5.843, 12.708], [5.239, 6.338, 12.966], [10.498, 6.438, 8.791], [0.931, 3.573, 15.752], [9.846, 7.926, 11.07], [3.289, 8.769, 6.7], [4.272, 9.977, 7.219], [6.586, 8.455, 10.228], [1.39, 3.255, 12.008], [2.5, 1.582, 19.626], [1.027, 1.058, 6.081], [5.768, 2.858, 9.498], [3.034, 5.487, 8.266], [4.714, 1.794, 9.98], [7.544, 6.204, 6.989], [7.116, 6.028, 11.142], [8.376, 9.32, 8.23], [4.168, 1.449, 13.848], [6.659, 2.834, 12.387], [3.107, 3.1, 7.375], [0.102, 6.146, 7.211], [7.594, 2.522, 5.817], [7.888, 10.376, 5.95], [6.794, 3.066, 10.786], [9.104, 5.886, 6.682], [1.35, 9.315, 8.411], [2.352, 10.451, 11.715], [9.826, 10.435, 10.119], [0.416, 5.474, 11.095], [2.081, 4.222, 7.911], [1.308, 1.248, 7.686], [0.946, 4.78, 6.903], [2.177, 1.953, 5.302], [2.816, 0.965, 12.901], [8.712, 1.345, 8.01], [8.558, 0.595, 13.716], [7.343, 9.203, 6.95], [6.665, 4.953, 6.409], [4.985, 0.223, 14.415], [1.139, 9.95, 5.822], [7.797, 0.098, 15.036], [3.994, 5.374, 9.55], [8.544, 0.18, 9.134], [5.803, 9.532, 7.341], [6.145, 2.661, 7.88], [0.892, 7.412, 6.561], [7.179, 6.339, 8.568], [7.717, 6.737, 13.674], [1.44, 3.725, 9.323], [9.938, 9.512, 11.43], [2.012, 0.276, 8.798], [4.918, 3.121, 5.564], [3.043, 5.068, 10.872], [10.025, 1.533, 5.72], [1.923, 0.701, 10.339], [7.94, 7.301, 15.192], [5.152, 4.346, 9.366], [3.613, 2.255, 6.075], [4.808, 6.745, 9.882], [8.9, 9.881, 12.617], [2.48, 9.486, 22.769], [9.486, 7.814, 23.899], [0.747, 5.378, 22.291], [0.934, 6.478, 16.698], [9.507, 2.48, 21.687], [6.086, 2.441, 17.978], [9.495, 4.388, 22.797], [4.062, 5.473, 18.353], [5.967, 7.707, 20.106], [7.736, 6.569, 24.027], [4.492, 1.054, 17.608], [7.66, 0.89, 21.496], [5.984, 1.422, 23.474], [9.438, 9.768, 18.7], [2.51, 9.564, 18.729], [2.73, 7.528, 13.861], [8.214, 5.967, 16.154], [5.954, 1.677, 19.772], [4.227, 0.087, 23.306], [7.728, 0.086, 23.318], [5.983, 7.823, 23.893], [9.444, 1.547, 19.836], [6.01, 6.596, 18.387], [0.676, 9.033, 20.491], [4.203, 0.873, 21.459], [4.238, 9.009, 24.609], [9.522, 7.025, 18.568], [9.486, 1.418, 23.49], [0.642, 0.46, 19.417], [0.761, 5.636, 18.574], [2.396, 8.244, 17.048], [4.247, 5.381, 22.29], [5.949, 9.582, 18.919], [2.485, 1.422, 23.472], [7.764, 6.17, 20.322], [2.475, 6.915, 22.093], [7.938, 5.681, 18.275], [4.246, 3.448, 21.267], [4.329, 6.086, 20.338], [3.587, 6.334, 16.664], [2.48, 2.465, 21.634], [5.997, 4.395, 22.786], [7.782, 1.784, 12.928], [0.726, 0.084, 23.316], [5.977, 6.914, 22.087], [4.236, 6.567, 24.03], [0.749, 1.075, 17.529], [0.732, 9.004, 24.618], [4.621, 3.756, 17.546], [7.771, 0.194, 19.506], [7.726, 9.007, 24.618], [7.242, 3.902, 18.416], [2.496, 4.392, 22.788], [0.737, 6.563, 24.036], [7.747, 3.453, 21.329], [7.751, 5.379, 22.289], [0.737, 3.524, 21.197], [3.288, 2.292, 14.931], [5.167, 2.328, 12.872], [5.985, 9.487, 22.757], [4.202, 0.16, 19.464], [1.076, 9.177, 15.934], [10.265, 5.158, 15.808], [9.476, 7.907, 20.287], [6.002, 2.504, 21.745], [2.482, 7.818, 23.898], [9.197, 8.288, 15.335], [4.034, 8.889, 16.293], [0.791, 1.009, 21.522], [9.489, 6.911, 22.091], [9.48, 9.482, 22.772], [2.399, 8.011, 20.413], [1.213, 2.412, 13.934], [5.388, 10.27, 10.307], [0.57, 7.969, 14.078], [3.444, 7.267, 11.841], [5.905, 10.087, 16.256], [10.497, 5.915, 14.08], [6.942, 4.273, 13.108], [9.753, 4.605, 17.836], [0.936, 9.715, 12.189], [7.409, 0.94, 17.571], [6.571, 8.021, 15.664], [4.6, 7.15, 15.01], [7.713, 8.819, 20.484], [3.616, 9.478, 11.521], [4.226, 8.79, 20.535], [2.44, 6.996, 18.735], [2.551, 2.498, 17.235], [2.292, 4.372, 18.515], [9.705, 10.32, 16.428], [0.695, 6.313, 20.466]]}, "notes_on_the_results": {"known_limit": "Where our DFT code holds a lanthanide's 4f shell in the core, it uses pslibrary's PAW files with an added f projector. That projector was set by agreement with VASP, so a repeat in VASP isn't wholly independent. "}, "run_times": ["melt and quench of 2 cells with the learned potential PET-MAD, 64 runs (164 atoms): 1,963 to 4,196 s each on 4 vCPUs (AMD EPYC, Intel Xeon).", "r²SCAN relaxation in VASP, 128 runs (164 atoms): 984 to 3,728 s each on 16 vCPUs (AMD EPYC, Intel Xeon).", "HSE06 single point in VASP, 4 runs (164 atoms): 1,331 to 1,927 s each on 16 vCPUs (AMD EPYC, Intel Xeon)."]}